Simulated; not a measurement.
{"formula": "SiC", "crystal": "3C-SiC", "space_group": "F-43m", "property": "how much a point defect lowers the lattice thermal conductivity", "of": {"defect": "Co on Si's site", "site": "4a (0, 0, 0)", "charge": 1, "unpaired_electrons": 0, "guest's_distance_from_that_site_in_r²SCAN_Å": 0.0, "masses_amu": {"Co": 58.9, "Si": 28.1}, "1e20_per_cm3_as_percent_of_the_atoms": 0.1}, "series": ["Defects on Si's site in 3C-SiC, at a charge of +1, as scatterers of heat", "Co on Si's site in 3C-SiC, at each charge, as a scatterer of heat", "Co on Si's site in different crystals, at a charge of +1, as a scatterer of heat"], "method": {"programs": "VASP 6.6.1 for the forces, phono3py 4.13 for three-phonon scattering and the Boltzmann equation, FourPhonon 1.3 for four-phonon scattering, and our own scripts for the sum over the three lowest branches, isotope scattering (by Tamura's formula), relaxations, force constants and T-matrix", "steps": ["The defect's spin and starting structure were taken from a separate search of ours in VASP, among several structures. By that search's energies in r²SCAN, set against HSE06's band edges, this is its stable charge for Fermi levels from 0 to 1.41 eV above the valence-band top, in a gap of 2.23 eV.", "It was relaxed in r²SCAN in supercells of 64 and 216 sites, and from r²SCAN's structure in HSE06 and in PBEsol in 64, each at that method's own lattice constants, in a uniform background charge. Since one k-point can distort a defect in the small supercell, r²SCAN relaxed it there with 4 symmetric ones, and the force that one alone then leaves was taken out of the other two methods' relaxations. Its distances and stretching constants are given for the large supercell in r²SCAN, and for the small one in the other two.", "In each of those, force constants were calculated for the guest and its first neighbours, and for any far-moved or spin-bearing atoms and their neighbours, by moves of ±0.02 Å, with symmetry used for equivalent atoms. In r²SCAN's small supercell that was done for the nearest 17 atoms, out to about the second neighbours, and every method takes the outer ones' part from there. HSE06 and PBEsol take the change from the small supercell to the large one from r²SCAN. Further out, to about 8 Å, the change in the force constants comes from the defect's strain and the pure crystal's third-order constants.", "Each phonon's rate of scattering is the T-matrix's, which holds to all orders for one defect in an endless crystal (after Mingo and others, 2010). It's averaged over the defect's orientations, multiplied by the concentration, and added to the phonon's other rates. A rate that is given for a frequency is a weighted mean over the phonons within about 12% of it, each scaled to it as the fourth power (or within about 20% and as the square, for the pure crystal's). So near a sharp resonance it can be far from the rate at that very frequency. Mass and bonds interfere, so their separate parts don't add up to the whole. A resonance here is a frequency at which one scattering channel's phase shift rises through an odd multiple of π/2, where that channel scatters as strongly as it can. It may be sharp or very broad, and is counted only if the shift goes on by at least 0.1π before it falls back. The shifts are found with the crystal's spectrum smoothed over about 0.2% of its highest frequency, so a resonance that needs a sharper feature of that spectrum, such as a flat band's edge, isn't counted. In 200 tests on coarser grids of frequencies and wavevectors, 96% gave the same result within 3%. In the others the lowest resonance moved by up to 60%, or was found on only one grid.", "The pure crystal was relaxed in each method, at 0 K and with no thermal expansion. HSE06's was relaxed in r²SCAN with the hybrid's change in the forces and stress added, as found in a supercell of 64 atoms.", "Its harmonic force constants come from moving each atom by ±0.02 Å, in r²SCAN in a supercell of 216 atoms. HSE06's and PBEsol's are those, plus the method's own difference from r²SCAN in 64 atoms. Each supercell has one k-point, away from Γ, and a cutoff of 420 eV. The dipoles' long-range part has VASP's Born charges in PBEsol, and the electronic permittivity in r²SCAN from our DFT code. It's multiplied by 1.02 in HSE06 and 0.92 in PBEsol, as fitted to their distant force constants.", "Its third- and fourth-order constants were fitted to the forces in small, randomly shaken supercells, in r²SCAN and in PBEsol. HSE06 has no fit of its own. It takes r²SCAN's, with the third order multiplied by 1.02, the ratio of the two methods' cubic forces in one shaken supercell.", "The conductivity is the lattice's alone, with three-phonon, four-phonon and natural isotope scattering, and is a mean over directions unless one is named. Relaxation times were summed over a mesh of 29,791 wavevectors, except in the three lowest branches, which our own script summed over 6,000 distinct ones that crowd towards Γ. There the three- and four-phonon rates are interpolated, with the three-phonon ones near Γ calculated on meshes two and four times as fine. For longer waves than were calculated, both are taken to fall as the square of the frequency. What the full solution of the Boltzmann equation adds to the relaxation times' result was taken from a mesh of 9,261 wavevectors, and the tunnelling between branches was added."], "known_error": "This method missed our pass mark against measurements at 300 K. For 11 impurities that give few free carriers, r²SCAN's added thermal resistivity is typically off by a factor of 1.6, either way, where the mark was 1.5. The worst three are off by 2.5 to 3, and the conductivity itself typically by 22%. Of 21 pairs of their samples that differ clearly, 15 are in the right order. A twelfth impurity gave no result. It's much worse for dopants that give free carriers. For five in Si, 3C-SiC and GaN, the measured added resistivity is typically four times r²SCAN's, and can be far more, probably because the carriers' own scattering is left out. So these values aren't those of a crystal with that many free carriers. The change in the force constants is cut off beyond the nearest atoms, in every method alike. Against r²SCAN's own forces for a frozen sound wave, on ten dopants, that put the bonds' part of the scattering off by about 10% in the middle of the acoustic band, and by a typical factor of 1.5 (2.7 at worst) at the lowest frequencies tested, either way. Against published calculations of 12 defects, r²SCAN's added resistivity is within 40% for nine. For three shallow dopants it's about two to four times smaller than theirs, which we haven't explained."}, "results": {"r²SCAN": {"mean_conductivity_at_300_K_without_free_carriers_W_per_m_K": {"pure": 477, "1e17 per cm³": 476, "1e18 per cm³": 467, "1e19 per cm³": 406, "1e20 per cm³": 250, "1e21 per cm³": 109}, "defects_per_cm3_that_lower_it_by": {"a tenth": 5.9e+18, "half": 1.2e+20}, "with_1e20_defects_per_cm3": {"fall_at_300_K_percent": 48, "added_thermal_resistivity_at_300_K_m_K_per_kW": 1.9, "conductivity_at_300_K_with_part_of_the_scattering_W_per_m_K": {"the change of mass alone": 285, "the change of the bonds alone": 365}, "other_conductivities_W_per_m_K": {"at 200 K": {"pure": 921, "with_defects": 396}, "at 400 K": {"pure": 317, "with_defects": 187}, "at 600 K": {"pure": 190, "with_defects": 129}, "with boundaries that limit free paths to 20 nm, at 300 K": {"pure": 37.9, "with_defects": 30.0}, "with boundaries that limit free paths to 100 nm, at 300 K": {"pure": 115, "with_defects": 66.9}, "with boundaries that limit free paths to 1000 nm, at 300 K": {"pure": 282, "with_defects": 126}}, "below_which_half_of_the_heat_is_carried_by_relaxation_times_at_300_K": {"frequency_THz": {"pure": 5.7}, "free_path_nm": {"pure": 470}}, "mean_scattering_rates_of_phonons_at_300_K_per_ns": {"2 THz": {"by_the_defects": 0.14, "by_their_mass_alone": 0.087, "by_their_bonds_alone": 0.048, "in_the_pure_crystal": 1.9}, "3 THz": {"by_the_defects": 0.8, "by_their_mass_alone": 0.53, "by_their_bonds_alone": 0.25, "in_the_pure_crystal": 9.2}, "4 THz": {"by_the_defects": 3.5, "by_their_mass_alone": 2.2, "by_their_bonds_alone": 0.84, "in_the_pure_crystal": 8.1}, "6 THz": {"by_the_defects": 88, "by_their_mass_alone": 30, "by_their_bonds_alone": 4.2, "in_the_pure_crystal": 25}, "8 THz": {"by_the_defects": 120, "by_their_mass_alone": 110, "by_their_bonds_alone": 21, "in_the_pure_crystal": 28}, "12 THz": {"by_the_defects": 73, "by_their_mass_alone": 43, "by_their_bonds_alone": 42, "in_the_pure_crystal": 100}}}, "lowest_resonance": {"frequency_THz": 7.0}, "the_guest's_neighbours": [{"to": "4 C", "distance_Å": 1.88, "stretching_constant_eV_per_Å2": 8.7}], "Si's_neighbours_in_the_pure_crystal": [{"to": "4 C", "distance_Å": 1.89, "stretching_constant_eV_per_Å2": 10.0}], "principal_stiffnesses_against_moving_that_atom_alone_eV_per_Å2": {"Co": [21.6, 21.6, 21.6], "Si in the pure crystal": [26.3, 26.3, 26.3]}}, "HSE06": {"mean_conductivity_at_300_K_without_free_carriers_W_per_m_K": {"pure": 517, "1e17 per cm³": 516, "1e18 per cm³": 506, "1e19 per cm³": 439, "1e20 per cm³": 264, "1e21 per cm³": 113}, "defects_per_cm3_that_lower_it_by": {"a tenth": 5.7e+18, "half": 1.1e+20}, "with_1e20_defects_per_cm3": {"fall_at_300_K_percent": 49, "added_thermal_resistivity_at_300_K_m_K_per_kW": 1.9, "conductivity_at_300_K_with_part_of_the_scattering_W_per_m_K": {"the change of mass alone": 301, "the change of the bonds alone": 396}, "other_conductivities_W_per_m_K": {"at 200 K": {"pure": 986, "with_defects": 414}, "at 400 K": {"pure": 344, "with_defects": 199}, "at 600 K": {"pure": 207, "with_defects": 138}, "with boundaries that limit free paths to 20 nm, at 300 K": {"pure": 39.1, "with_defects": 31.0}, "with boundaries that limit free paths to 100 nm, at 300 K": {"pure": 121, "with_defects": 70.2}, "with boundaries that limit free paths to 1000 nm, at 300 K": {"pure": 305, "with_defects": 134}}, "below_which_half_of_the_heat_is_carried_by_relaxation_times_at_300_K": {"frequency_THz": {"pure": 5.8}, "free_path_nm": {"pure": 510}}, "mean_scattering_rates_of_phonons_at_300_K_per_ns": {"2 THz": {"by_the_defects": 0.13, "by_their_mass_alone": 0.087, "by_their_bonds_alone": 0.043, "in_the_pure_crystal": 1.9}, "3 THz": {"by_the_defects": 0.78, "by_their_mass_alone": 0.53, "by_their_bonds_alone": 0.23, "in_the_pure_crystal": 8.5}, "4 THz": {"by_the_defects": 3.3, "by_their_mass_alone": 2.2, "by_their_bonds_alone": 0.75, "in_the_pure_crystal": 7.4}, "6 THz": {"by_the_defects": 82, "by_their_mass_alone": 30, "by_their_bonds_alone": 3.8, "in_the_pure_crystal": 22}, "8 THz": {"by_the_defects": 120, "by_their_mass_alone": 110, "by_their_bonds_alone": 21, "in_the_pure_crystal": 28}, "12 THz": {"by_the_defects": 70, "by_their_mass_alone": 43, "by_their_bonds_alone": 39, "in_the_pure_crystal": 91}}}, "lowest_resonance": {"frequency_THz": 7.1}, "the_guest's_neighbours": [{"to": "4 C", "distance_Å": 1.87, "stretching_constant_eV_per_Å2": 9.2}], "Si's_neighbours_in_the_pure_crystal": [{"to": "4 C", "distance_Å": 1.88, "stretching_constant_eV_per_Å2": 10.5}], "principal_stiffnesses_against_moving_that_atom_alone_eV_per_Å2": {"Co": [22.7, 22.7, 22.7], "Si in the pure crystal": [27.0, 27.0, 27.0]}}, "PBEsol": {"mean_conductivity_at_300_K_without_free_carriers_W_per_m_K": {"pure": 463, "1e17 per cm³": 462, "1e18 per cm³": 453, "1e19 per cm³": 393, "1e20 per cm³": 233, "1e21 per cm³": 98.7}, "defects_per_cm3_that_lower_it_by": {"a tenth": 5.8e+18, "half": 1e+20}, "with_1e20_defects_per_cm3": {"fall_at_300_K_percent": 50, "added_thermal_resistivity_at_300_K_m_K_per_kW": 2.1, "conductivity_at_300_K_with_part_of_the_scattering_W_per_m_K": {"the change of mass alone": 274, "the change of the bonds alone": 337}, "other_conductivities_W_per_m_K": {"at 200 K": {"pure": 892, "with_defects": 368}, "at 400 K": {"pure": 306, "with_defects": 176}, "at 600 K": {"pure": 182, "with_defects": 121}, "with boundaries that limit free paths to 20 nm, at 300 K": {"pure": 37.5, "with_defects": 29.4}, "with boundaries that limit free paths to 100 nm, at 300 K": {"pure": 113, "with_defects": 65.4}, "with boundaries that limit free paths to 1000 nm, at 300 K": {"pure": 279, "with_defects": 123}}, "below_which_half_of_the_heat_is_carried_by_relaxation_times_at_300_K": {"frequency_THz": {"pure": 5.5}, "free_path_nm": {"pure": 510}}, "mean_scattering_rates_of_phonons_at_300_K_per_ns": {"2 THz": {"by_the_defects": 0.17, "by_their_mass_alone": 0.1, "by_their_bonds_alone": 0.066, "in_the_pure_crystal": 2.6}, "3 THz": {"by_the_defects": 1.0, "by_their_mass_alone": 0.63, "by_their_bonds_alone": 0.36, "in_the_pure_crystal": 8.7}, "4 THz": {"by_the_defects": 4.6, "by_their_mass_alone": 2.8, "by_their_bonds_alone": 1.2, "in_the_pure_crystal": 7.2}, "6 THz": {"by_the_defects": 150, "by_their_mass_alone": 42, "by_their_bonds_alone": 6.2, "in_the_pure_crystal": 25}, "8 THz": {"by_the_defects": 100, "by_their_mass_alone": 90, "by_their_bonds_alone": 37, "in_the_pure_crystal": 32}, "12 THz": {"by_the_defects": 83, "by_their_mass_alone": 40, "by_their_bonds_alone": 50, "in_the_pure_crystal": 100}}}, "lowest_resonance": {"frequency_THz": 6.6}, "the_guest's_neighbours": [{"to": "4 C", "distance_Å": 1.87, "stretching_constant_eV_per_Å2": 8.8}], "Si's_neighbours_in_the_pure_crystal": [{"to": "4 C", "distance_Å": 1.89, "stretching_constant_eV_per_Å2": 10.1}], "principal_stiffnesses_against_moving_that_atom_alone_eV_per_Å2": {"Co": [20.6, 20.6, 20.6], "Si in the pure crystal": [25.2, 25.2, 25.2]}}}, "agreement": "At 300 K, 1e20 of these defects per cm³ lower the mean conductivity by 48% in r²SCAN, 49% in HSE06 and 50% in PBEsol. So the methods agree closely on the added resistivity, whose largest value is 1.15 times the smallest. Beside that of the Si that it replaces, the guest's mean stiffness is 18% lower in r²SCAN, 16% lower in HSE06 and 18% lower in PBEsol. In every method the change of mass alone scatters more than that of the bonds. The lowest resonance is at 7.0 THz in r²SCAN, 7.1 THz in HSE06 and 6.6 THz in PBEsol.", "structure": {"host": {"cell_in_Å": {"r²SCAN": {"a": 4.354}, "HSE06": {"a": 4.344}, "PBEsol": {"a": 4.358}}, "sites_in_r²SCAN": [["Si", "4a", 0.0, 0.0, 0.0], ["C", "4c", 0.25, 0.25, 0.25]], "starting_structure": "a measured one from the Crystallography Open Database"}, "the_guest's_place_in_r²SCAN_as_fractions_of_the_cell": [0.0, 0.0, 0.0], "nearby_atoms_in_r²SCAN_in_Å_from_the_guest_with_x_along_a_and_y_in_the_plane_of_a_and_b": [["Co", 0.0, 0.0, 0.0], ["C", 1.09, 1.09, 1.09], ["C", -1.09, -1.09, 1.09], ["C", -1.09, 1.09, -1.09], ["C", 1.09, -1.09, -1.09], ["Si", 2.18, 2.18, -0.02], ["Si", -2.18, -2.18, -0.02], ["Si", -2.19, -0.03, -2.18], ["Si", 0.02, 2.18, -2.18], ["Si", 2.18, -0.03, 2.19], ["Si", 0.02, -2.18, 2.18], ["Si", 2.18, -2.19, 0.03], ["Si", -0.03, -2.19, -2.18], ["Si", 2.18, 0.02, -2.18], ["Si", -2.19, 2.18, 0.03], ["Si", -2.18, 0.02, 2.18], ["Si", -0.03, 2.18, 2.19]]}, "notes": {"on all the methods": ["These values are for this defect alone, spread at random, with no clusters or precipitates. The higher concentrations may be far more than the crystal can dissolve.", "A charged defect comes with free carriers or with other defects that balance its charge, and their own scattering is left out, as is any heat that carriers conduct. For a shallow dopant, the free carriers can scatter more than the dopant does.", "The charge's pull on the ions is included only within the supercell. In 16 tests in r²SCAN, carrying it on to 11 Å by Coulomb's law typically raised the added resistivity by about 10% (from −4 to +21%), so it's probably a little low here, unless other charges screen that pull. The rates at the lowest frequencies typically rose by half, and at most nearly threefold, while some others fell. In 56 more tests it moved the lowest resonance by over 10% in about a tenth, and at most by a factor of two.", "Spin–orbit coupling is left out.", "In r²SCAN, the added resistivity at 1e20 per cm³ changes by 4.3% without the finest mesh of wavevectors, by relaxation times, and by 1.4% if the second neighbours' own force constants come from the strain alone.", "In the small supercell, one k-point leaves a force of up to 0.25 eV/Å in r²SCAN on the structure that was relaxed with several. So the defect feels its periodic images strongly there, and the other methods' differences from r²SCAN are less sure.", "The pure crystal's own force constants and scattering rates were calculated once beforehand, in 93 core-hours, which the runs below leave out.", "VASP prints its BRMIX warning once in a charged cell's first, rough run, since that starts from neutral atoms' density. That one is harmless."]}, "run_times": ["r²SCAN relaxation in VASP, 2 runs (64 to 216 atoms): 238 to 762 s each on 32 vCPUs (AMD EPYC, Intel Xeon).", "r²SCAN relaxation in VASP (64 atoms): 66 s on 16 vCPUs (AMD EPYC).", "r²SCAN force constants in VASP (64 atoms): 640 s on 16 vCPUs (AMD EPYC).", "the change in the force constants, and the supercell's stability, 4 runs: 1 to 2 s each on 4 vCPUs (AMD EPYC, Intel Xeon).", "r²SCAN force constants in VASP, 2 runs (216 atoms): 1,344 to 1,800 s each on 32 vCPUs (AMD EPYC).", "the T-matrix, and the Boltzmann equation in phono3py, 3 runs: 412 to 431 s each on 16 vCPUs (AMD EPYC).", "the scattering's phase shifts, for any resonances, 3 runs: 55 to 86 s each on 16 vCPUs (AMD EPYC, Intel Xeon).", "HSE06 relaxation in VASP (64 atoms): 425 s on 16 vCPUs (Intel Xeon).", "HSE06 force constants in VASP (64 atoms): 1,510 s on 16 vCPUs (AMD EPYC).", "PBEsol relaxation in VASP (64 atoms): 53 s on 16 vCPUs (AMD EPYC).", "PBEsol force constants in VASP (64 atoms): 147 s on 16 vCPUs (Intel Xeon)."]}